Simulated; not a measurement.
{"formula": "As2Te3O11", "space_group": "P-1", "property": "surface energy and band edges", "of": {"face": "(0 1 0)", "termination": "O, with Te at 0.16 Å, half a plane of O at 0.45 Å and As at 1.14 Å beneath it as cut"}, "method": {"name": "r²SCAN+rVV10 on a slab, with HSE06 for the band edges that are marked so", "program": "dft", "known_error": "In our tests on ten faces, ionisation energies were on average 0.4 eV off in HSE06 and 0.8 in r²SCAN, and up to 1.1 and 1.7 too low (MgO), and seven faces' affinities 0.3 and 0.4 eV off on average, and up to 0.9 and 1.2; the surface energy is untested."}, "notes": ["The band edges are the crystal's own, and leave out the face's states in the gap.", "Layers, chains or molecules can stay where the learned potential left them, with forces under the limit, so the outer atoms' moves are unsure.", "The cut isn't flat, but goes round some atoms.", "The cut breaks 3.0 Te–O (2.01 Å) bonds per nm², for the two new faces together.", "The slab is bare and stoichiometric. A learned potential (PET-OMat) chose its cut and starting positions, from which r²SCAN+rVV10 relaxed it, with its middle held. A reconstruction may have been missed.", "The values leave out spin–orbit coupling.", "The remaining notes are on the crystal's structure and ground state.", "The gap in r²SCAN+rVV10 is typically 20 to 30% too narrow, by our tests."], "values": {"surface_energy_J_per_m2": 0.54, "ionisation_energy_eV": 6.71, "electron_affinity_eV": 2.93, "ionisation_energy_hse06_eV": 7.22, "electron_affinity_hse06_eV": 2.58, "gap_at_face_eV": 2.97, "filled_surface_states_above_valence_top_eV": 0.27, "empty_surface_states_below_conduction_bottom_eV": 0.53, "tensile_surface_stress_averaged_over_directions_N_per_m": 0.4, "outer_atoms_move_out_from_slab_middle_A": {"O": -0.15}}, "structure": {"cell": {"a": 6.539, "b": 7.63, "c": 10.301, "alpha": 68.09, "beta": 82.15, "gamma": 77}, "sites": [["As", "2i", 0.1869, 0.096, 0.1122], ["As", "2i", 0.3082, 0.3871, 0.3912], ["Te", "2i", 0.1843, 0.7559, 0.5182], ["Te", "2i", 0.2721, 0.6022, 0.8474], ["Te", "2i", 0.2888, 0.0445, 0.7941], ["O", "2i", 0.0308, 0.9323, 0.1516], ["O", "2i", 0.0543, 0.3113, 0.1167], ["O", "2i", 0.153, 0.2222, 0.4419], ["O", "2i", 0.1684, 0.5978, 0.4031], ["O", "2i", 0.2059, 0.5322, 0.6834], ["O", "2i", 0.2416, 0.8473, 0.6893], ["O", "2i", 0.2996, 0.1491, 0.9454], ["O", "2i", 0.3298, 0.7923, 0.9303], ["O", "2i", 0.3756, 0.9963, 0.2284], ["O", "2i", 0.4086, 0.4332, 0.2249], ["O", "2i", 0.4952, 0.2972, 0.5115]], "relaxed_in": "r²SCAN+rVV10", "starting_structure": "a calculated one from the Materials Project", "slab": {"atoms": 96, "thickness_A": 20.9, "surface_cell": {"a": 6.54, "b": 10.3, "gamma": 97.9}}}, "ground_state": {"method": "r²SCAN+rVV10", "program": "dft", "energy_above_hull_meV_per_atom": 0, "magnetic_order": "none"}, "notes_on_the_results": {"notes": ["Another cut of this face gives 0.48 J/m²."]}, "run_times": {"this_property": ["The learned potential PET-OMat, first guess at the structure, which DFT may not use (32 atoms): 17 s on 4 vCPUs (AMD EPYC).", "The learned potential PET-OMat, screening and relaxations of candidate slabs, 2 runs (at most 128 atoms): 3.7 min (1 face) and 13 min (13 faces) on 16 vCPUs.", "r²SCAN+rVV10 relaxation in a fixed cell, 6 runs (6 k-points, cell with vacuum): from 42 s (64 atoms, 10 steps) to 1.9 min (160 atoms, 5 steps) on 16 vCPUs (AMD EPYC), summing to 7.1 min.", "r²SCAN+rVV10 single point, 11 runs: from 11 s (32 atoms, 40 k-points) to 1.8 min (160 atoms, 8 k-points, cell with vacuum) on 16 vCPUs (AMD EPYC), summing to 6.0 min.", "r²SCAN+rVV10 single point with band energies, 5 runs: from 6 s (32 atoms, 18 k-points, bands at 1 k-point) to 3.5 min (160 atoms, 8 k-points, bands at 17 k-points, cell with vacuum) on 16 vCPUs, summing to 6.8 min.", "HSE06 single point with band energies (32 atoms, 18 k-points, bands at 3 k-points): 96 s on 16 vCPUs (AMD EPYC).", "HSE06 single point, 3 runs (cell with vacuum): from 70 s (64 atoms, 4 k-points) to 96 s (96 atoms, 2 k-points) on 16 vCPUs (AMD EPYC), summing to 4.2 min.", "Together these used 11 vCPU-hours.", "These runs were for 3 cuts of its faces together."]}}